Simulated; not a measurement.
{"formula": "CaMg4S5", "space_group": "C2/m", "property": "relaxed structure and formation energy", "method": {"name": "r²SCAN", "program": "dft", "known_error": "On compounds other than oxides and halides in our tests, it missed measured formation enthalpies by 0.06 eV per atom and volumes by 1.6% on average. Its competing phases and elements may have used one too. Put on one zero, their energies agreed within 0.13 meV per atom in nine of ten, but about one magnetic run in fifty ended in another state."}, "notes": ["A learned potential took the relaxation's first steps, and DFT finished it. No distortion of lower symmetry was looked for, except any that an order of spins or orbitals brings, so the crystal may be unstable against one.", "The hull is built from a list of measured and predicted phases of these elements, in the same method. Most of those were relaxed by a learned potential and then loosely by DFT, which in a few left the potential's cell as it was.", "A label such as Mg1 counts that element's sites, in the structure's order.", "The formation energy is relative to fcc Ca, hcp Mg and orthorhombic S₈.", "Our list of phases has no other structure of this formula, so none was compared.", "The gap in r²SCAN is typically 20 to 30% too narrow, by our tests."], "structure": {"cell": {"a": 12.441, "b": 3.749, "c": 9.207, "beta": 119.47}, "sites": [["Ca", "2a", 0, 0, 0], ["Mg", "4i", 0.1991, 0, 0.7941], ["Mg", "4i", 0.4014, 0, 0.5979], ["S", "2c", 0, 0, 0.5], ["S", "4i", 0.2058, 0, 0.3109], ["S", "4i", 0.3936, 0, 0.1095]], "relaxed_in": "r²SCAN", "before_relaxation": {"source": "a calculated one from the Alexandria database", "space_group": "C2/m", "cell": {"a": 12.497, "b": 3.768, "c": 9.245, "beta": 119.47}, "sites": [["Ca", "2a", 0, 0, 0], ["Mg", "4i", 0.199, 0, 0.7943], ["Mg", "4i", 0.4014, 0, 0.598], ["S", "2c", 0, 0, 0.5], ["S", "4i", 0.2059, 0, 0.311], ["S", "4i", 0.3935, 0, 0.1095]]}}, "values": {"formation_energy_eV_per_atom": -1.809, "energy_above_hull_meV_per_atom": 24, "cohesive_energy_eV_per_atom": 4.18, "band_gap_eV": 3.72, "gap_is_direct": false, "least_direct_gap_eV": 4.08, "density_g_per_cm3": 2.64, "volume_Å3_per_atom": 18.69, "magnetic_order": "none", "dimensions_of_bonding": 3, "is_polar": false, "nearest_neighbours_Å": {"Mg–S": 2.56, "Ca–S": 2.75}, "neighbours": {"Ca": "6 S (2 at 2.75 and 4 at 2.76 Å) [CaS₆ octahedron, angles 86 to 94°]", "Mg1": "6 S at 2.58 to 2.72 Å [MgS₆ octahedron, angles 87 to 94°]", "Mg2": "6 S at 2.56 to 2.67 Å [MgS₆ octahedron]", "S1": "6 Mg (2 at 2.62 and 4 at 2.63 Å)", "S2": "5 Mg (1 at 2.56, 2 at 2.64 and 2 at 2.67 Å) and 1 Ca at 2.75 Å", "S3": "4 Mg (2 at 2.58, 1 at 2.65 and 1 at 2.72 Å) and 2 Ca at 2.76 Å"}, "shortest_distances_of_other_pairs_Å": {"Mg–Mg": 3.69, "Ca–Ca": 3.75, "Ca–Mg": 3.76}, "lowest_mixture_of_other_formulas": [{"formula": "MgS", "space_group": "Fm-3m", "share_of_atoms": 0.8, "formation_energy_eV_per_atom": -1.677, "structure_is_from": "the Materials Project"}, {"formula": "CaS", "space_group": "Fm-3m", "share_of_atoms": 0.2, "formation_energy_eV_per_atom": -2.461, "structure_is_from": "the Materials Project"}], "energy_above_that_mixture_meV_per_atom": 24}, "notes_on_the_results": {"notes": ["Through its 6 S, Ca shares edges with 2 Ca and 10 Mg, and corners with 6 Mg. Through its 6 S, Mg1 shares edges with 3 Ca and 9 Mg, and corners with 2 Ca and 4 Mg (Mg–S–Mg 174 to 180°). Through its 6 S, Mg2 shares edges with 2 Ca and 10 Mg, and corners with 1 Ca and 5 Mg (Mg–S–Mg 174 to 180°).", "The relaxed crystal is itself among the listed phases, one from Alexandria.", "No moments survive from a start with parallel spins.", "The band gap is indirect, from Γ to the zone-boundary point k = (1, 0, 0). The least direct gap lies at a point near k = (0.76, 0.01, −0.14). Here k is in the reciprocal axes of the conventional cell."]}, "run_times": {"relaxation_and_ground_state": ["The learned potential PET-MAD, first guess at the structure, which DFT may not use (10 atoms): 12 s on 4 vCPUs (Intel Xeon).", "r²SCAN single point, 2 runs (10 atoms): 11 s (54 k-points, spin-polarised) and 11 s (216 k-points) on 4 vCPUs (AMD EPYC).", "r²SCAN relaxation (10 atoms, 54 k-points, 4 steps): 15 s on 4 vCPUs (AMD EPYC).", "r²SCAN single point with band energies, 4 runs (10 atoms, 54 k-points): from 9 s (bands at 15 k-points) to 12 s (bands at 105 k-points) on 4 vCPUs (AMD EPYC), summing to 41 s.", "Together these used 6.0 vCPU-minutes."]}}